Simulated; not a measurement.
{"formula": "C6H13InO3", "space_group": "P1", "property": "band gap", "method": {"name": "HSE06, without phonons or spin–orbit coupling, but for the values that name the coupling", "program": "dft", "known_error": "In our tests on crystals of molecules or rare-gas atoms, HSE06's gap was 2 to 4.6 eV narrower than our G₀W₀'s and 3.8 narrower than one measured band gap, though 0.3 above one edge of absorption."}, "notes": ["Coordinates of k are in the reciprocal axes of the conventional cell."], "values": {"band_gap_eV": 5.25, "gap_type": "indirect", "valence_top_at": "zone-boundary point k = (0, 0.5, 0.5)", "conduction_bottom_at": "Γ", "least_direct_gap_eV": 5.3, "least_direct_gap_at": "Γ", "band_gap_with_spin_orbit_eV": 5.25}, "structure": {"cell": {"a": 6.816, "b": 8.038, "c": 8.279, "alpha": 76.13, "beta": 84.44, "gamma": 86.77}, "sites": [["In", "1a", -0.0057, 0.005, 0.0008], ["In", "1a", 0.2885, 0.7656, 0.7551], ["H", "1a", 0.0224, 0.1822, 0.3476], ["H", "1a", 0.0279, 0.6312, 0.5945], ["H", "1a", 0.0107, 0.6576, 0.3079], ["H", "1a", -0.0184, 0.5576, 0.8133], ["H", "1a", 0.0363, 0.4974, 0.1933], ["H", "1a", 0.163, -0.006, 0.4256], ["H", "1a", 0.1392, 0.3131, 0.0259], ["H", "1a", 0.1682, 0.2022, 0.6014], ["H", "1a", 0.1725, 0.4783, 0.3697], ["H", "1a", 0.1723, 0.4576, 0.7051], ["H", "1a", 0.2811, 0.1376, 0.1358], ["H", "1a", 0.3134, 0.2006, 0.9153], ["H", "1a", 0.3608, 0.7335, 0.2242], ["H", "1a", 0.5542, 0.9326, 0.5041], ["H", "1a", 0.5122, 0.0463, 0.664], ["H", "1a", 0.5091, 0.3884, 0.6203], ["H", "1a", 0.6204, 0.5523, 0.4568], ["H", "1a", 0.5938, 0.2477, 0.0756], ["H", "1a", 0.604, 0.9366, 0.0476], ["H", "1a", 0.673, 0.8625, 0.692], ["H", "1a", 0.6857, 0.5199, 0.6683], ["H", "1a", 0.6921, 0.2234, 0.2745], ["H", "1a", 0.7014, 0.87, 0.2458], ["H", "1a", 0.7483, 0.7429, 0.0971], ["H", "1a", 0.7839, 0.3815, 0.0949], ["H", "1a", 0.9018, 0.9915, 0.4571], ["C", "1a", 0.0298, 0.0692, 0.4505], ["C", "1a", 0.0404, 0.1183, 0.616], ["C", "1a", 0.0973, 0.5798, 0.7102], ["C", "1a", 0.1154, 0.568, 0.2625], ["C", "1a", 0.2047, 0.1869, 0.0234], ["C", "1a", 0.2806, 0.6679, 0.1487], ["C", "1a", 0.4339, 0.5464, 0.0886], ["C", "1a", 0.5371, 0.9189, 0.6391], ["C", "1a", 0.6425, 0.4596, 0.5733], ["C", "1a", 0.6551, 0.3122, 0.1596], ["C", "1a", 0.7299, 0.874, 0.1129], ["C", "1a", 0.8654, 0.2302, 0.6608], ["O", "1a", 0.0565, 0.9754, 0.7471], ["O", "1a", 0.2122, 0.7838, 0.0119], ["O", "1a", 0.4847, 0.5547, 0.9414], ["O", "1a", 0.5092, 0.4311, 0.2112], ["O", "1a", 0.7991, 0.3435, 0.5321], ["O", "1a", 0.7972, 0.219, 0.8047]], "relaxed_in": "r²SCAN+rVV10", "starting_structure": "a measured one from the Crystallography Open Database"}, "ground_state": {"method": "r²SCAN+rVV10", "program": "dft", "energy_above_hull_meV_per_atom": 198, "band_gap_eV": 4.21, "magnetic_order": "none"}, "notes_on_the_results": {"notes": ["Spin–orbit coupling doesn't change the gap in r²SCAN on this structure, and so is taken not to change HSE06's.", "The remaining notes are on the crystal's structure and ground state.", "Its volume ends 7% smaller than in the measured structure from which it began. The calculation leaves out thermal and zero-point expansion."]}, "run_times": {"this_property": ["HSE06 single point with band energies (46 atoms, 18 k-points, bands at 6 k-points): 20 s on 16 vCPUs (AMD EPYC).", "r²SCAN single point, 2 runs (46 atoms): 13 s (24 k-points) and 53 s (96 k-points) on 16 vCPUs (Intel Xeon).", "r²SCAN single point with band energies, 2 runs (46 atoms, 24 k-points): 19 s (bands at 106 k-points) and 25 s (bands at 29 k-points) on 16 vCPUs.", "r²SCAN+SOC single point with band energies (46 atoms, 24 k-points, with a search for the band edges over many further k-points): 3.9 min on 16 vCPUs (Intel Xeon).", "Together these used 98 vCPU-minutes.", "Of these, the runs added for a study of the band edges with spin–orbit coupling (methods run: r²SCAN, r²SCAN+SOC) used 92 vCPU-minutes.", "A calculation may also rest on runs that weren't added for it."]}}